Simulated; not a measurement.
{"formula": "La2Pt4CuSi3", "space_group": "P-4m2", "property": "surface energy and work function", "of": {"face": "(1 1 2)", "termination": "PtSi, with La2Pt2CuSi at 0.63 Å beneath it as cut"}, "method": {"name": "r²SCAN on a slab", "program": "dft", "known_error": "In our r²SCAN tests, work functions were 0.2 eV too low on average and up to 0.7 (37 faces of 16 crystals), and five elements' mean surface energies within 21% of measurement; compounds' are untested."}, "notes": ["The surface stress is rough: in our test on one face of a metal, it went from 0.8 to 1.9 N/m with the mesh and the thickness.", "The cut breaks 11.3 La–Pt (3.23 to 3.35 Å), 8.5 La–Si (3.20 to 3.31 Å), 8.5 Pt–Si (2.49 to 2.50 Å), 2.8 La–Cu (3.20 Å), 2.8 Pt–Cu (2.50 Å) and 2.8 Pt–Pt (3.04 Å) bonds per nm², besides 2.8 Cu–Si (3.04 Å) contacts, for the two new faces together.", "The slab is bare and stoichiometric. A learned potential (PET-OMat) chose its cut and starting positions, from which r²SCAN relaxed it. A reconstruction may have been missed, and no other thickness was tried.", "The values leave out spin–orbit coupling."], "values": {"surface_energy_J_per_m2": 1.17, "work_function_eV": 3.78, "tensile_surface_stress_averaged_over_directions_N_per_m": 1.5, "outer_atoms_move_out_from_slab_middle_A": {"Pt": -0.33, "Si": -0.26}}, "structure": {"cell": {"a": 4.305, "c": 9.875}, "sites": [["La", "2g", 0, 0.5, 0.2599], ["Pt", "1a", 0, 0, 0], ["Pt", "1b", 0.5, 0.5, 0], ["Pt", "2g", 0, 0.5, 0.6298], ["Cu", "1c", 0.5, 0.5, 0.5], ["Si", "1d", 0, 0, 0.5], ["Si", "2g", 0, 0.5, 0.8729]], "relaxed_in": "r²SCAN", "starting_structure": "a calculated one from the Alexandria database", "slab": {"atoms": 40, "thickness_A": 10.4, "surface_cell": {"a": 6.09, "b": 11.6, "gamma": 90.0}}}, "ground_state": {"method": "r²SCAN", "program": "dft", "energy_above_hull_meV_per_atom": 5, "magnetic_order": "none"}, "run_times": {"this_property": ["The learned potential PET-OMat, first guess at the structure, which DFT may not use (10 atoms): 10 s on 4 vCPUs (AMD EPYC).", "The learned potential PET-OMat, screening and relaxations of candidate slabs, 3 runs (at most 112 atoms): from 27 s (1 face) to 3.4 min (13 faces) on 16 vCPUs, summing to 4.5 min.", "r²SCAN relaxation in a fixed cell, 3 runs (cell with vacuum): from 41 s (20 atoms, 81 k-points, 4 steps) to 1.7 min (40 atoms, 24 k-points, 6 steps) on 16 vCPUs (Intel Xeon), summing to 3.5 min.", "r²SCAN single point, 6 runs: from 20 s (10 atoms, 1,183 k-points) to 1.8 min (40 atoms, 45 k-points, cell with vacuum) on 16 vCPUs (Intel Xeon), summing to 6.1 min.", "Together these used 3.8 vCPU-hours.", "These runs were for 3 cuts of its faces together."]}}